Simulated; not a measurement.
{"material": "Zn(0001) on TiSi₂(001) (C49 structure)", "family": "metal films on silicides and a germanide", "design": {"metal": "Zn(0001)", "substrate": "C49-TiSi2(001)"}, "interface": "Zn(0001) on TiSi₂(001) (C49 structure)", "metal_structure": "hcp", "model": "A clean film on a clean face, at 0 K. It is strained to a common cell with at least six of its atoms to a layer, and never to a smaller one or a multiple of that, even where the two lattices match, so it usually meets the face at many different sites. The work of adhesion is the work to part them, or twice the metal's surface energy if that is less. The contact angle follows from it by the Young–Dupré equation.", "method": "r²SCAN+rVV10 with PAW at 450 eV, in the DFT code. The learned potential PET-MAD searched for the face's reconstruction and the film's placing, and DFT relaxed the lowest that it found, with the ceramic's lower half held and the film's outer layers rigid. There is no dipole correction. Each material's crystal and surface energy, and an insulator's band edges, were calculated once beforehand, and aren't among this design's timed runs.", "check_against_measurements": {"summary": "No measurement of wetting was found for these crystals, so the values are unchecked. On insulating oxides and halides, the same method's changes were 0.73 J/m² off, against 0.84 for predicting none.", "properties": {}}, "work_of_adhesion_J_per_m2": 1.15, "work_to_part_J_per_m2": 1.55, "work_to_part_before_sides_relax_J_per_m2": 1.99, "work_to_part_by_PET_MAD_J_per_m2": 1.48, "contact_angle_degrees": 0, "metal_surface_energy_J_per_m2": 0.58, "ceramic_surface_energy_mean_of_both_faces_J_per_m2": 1.88, "first_layer_above_highest_ceramic_atom_angstrom": 1.98, "first_layer_to_nearest_ceramic_atom": {"Zn–Ti": {"least_angstrom": 2.7, "mean_angstrom": 3.14}, "Zn–Si": {"least_angstrom": 2.39, "mean_angstrom": 2.62}}, "in_the_top_angstrom_of_a_cell_of_the_bare_face": "2 Si and 1 Ti", "area_angstrom2": 71.1, "film_principal_strains": [0.0339, -0.0335], "angle_as_laid_between_film_shortest_in_plane_bond_and_face_shortest_repeat_degrees": 0.0, "k_mesh": [4, 3, 1], "crystals": ["TiSi₂ is indexed in Cmcm, with a = 3.521 Å, b = 13.469 Å, c = 3.562 Å, as DFT relaxed it. It started from the Materials Project's entry mp-1077503, which PET-MAD relaxed first."], "structure_relaxed_by_PET_MAD": {"cell_angstrom": [[-6.07, 3.407, 0.0], [-2.672, -10.221, 0.0], [0.0, 0.0, 29.495]], "elements": ["Ti", "Ti", "Ti", "Si", "Si", "Si", "Si", "Si", "Si", "Ti", "Ti", "Ti", "Si", "Si", "Si", "Si", "Si", "Si", "Ti", "Ti", "Ti", "Si", "Si", "Si", "Si", "Si", "Si", "Ti", "Ti", "Ti", "Si", "Si", "Si", "Si", "Si", "Si", "Ti", "Ti", "Ti", "Si", "Si", "Si", "Si", "Si", "Si", "Ti", "Ti", "Ti", "Si", "Si", "Si", "Si", "Si", "Si", "Zn", "Zn", "Zn", "Zn", "Zn", "Zn", "Zn", "Zn", "Zn", "Zn", "Zn", "Zn", "Zn", "Zn", "Zn", "Zn", "Zn", "Zn", "Zn", "Zn", "Zn", "Zn", "Zn", "Zn", "Zn", "Zn", "Zn", "Zn", "Zn", "Zn", "Zn", "Zn", "Zn", "Zn", "Zn", "Zn", "Zn", "Zn", "Zn", "Zn", "Zn", "Zn", "Zn", "Zn", "Zn", "Zn", "Zn", "Zn"], "positions_angstrom": [[-3.101, -6.47, 5.693], [-2.21, -3.063, 5.693], [-1.319, 0.344, 5.693], [-7.696, -5.268, 5.5], [-6.806, -1.861, 5.5], [-5.915, 1.546, 5.5], [-4.594, -4.26, 5.622], [-3.703, -0.853, 5.622], [-5.485, -7.667, 5.622], [-6.545, -3.749, 7.372], [-5.654, -0.342, 7.372], [-7.436, -7.156, 7.372], [-2.084, -4.915, 7.392], [-1.193, -1.508, 7.392], [-2.975, -8.322, 7.392], [-5.048, -5.961, 7.321], [-4.157, -2.554, 7.321], [-3.267, 0.853, 7.321], [-3.123, -6.463, 9.174], [-2.233, -3.056, 9.174], [-1.342, 0.351, 9.174], [-7.534, -5.31, 9.174], [-6.643, -1.903, 9.174], [-5.752, 1.504, 9.174], [-4.599, -4.257, 9.174], [-3.708, -0.85, 9.174], [-5.489, -7.664, 9.174], [-6.504, -3.757, 10.927], [-5.615, -0.348, 10.924], [-7.398, -7.17, 10.937], [-2.101, -4.902, 10.964], [-1.227, -1.512, 10.95], [-3.011, -8.305, 10.94], [-5.026, -5.963, 10.93], [-4.13, -2.553, 10.93], [-3.256, 0.848, 10.928], [-3.121, -6.468, 12.728], [-2.242, -3.036, 12.754], [-1.327, 0.342, 12.693], [-7.566, -5.304, 12.713], [-6.568, -1.9, 12.698], [-5.793, 1.502, 12.741], [-4.604, -4.24, 12.713], [-3.727, -0.842, 12.748], [-5.477, -7.673, 12.72], [-6.586, -3.75, 14.421], [-5.661, -0.308, 14.508], [-7.356, -7.182, 14.409], [-1.948, -4.955, 14.496], [-0.987, -1.316, 14.711], [-2.882, -8.548, 14.66], [-5.112, -5.908, 14.399], [-4.288, -2.538, 14.452], [-3.173, 0.829, 14.392], [-9.999, 4.547, 16.66], [-8.111, 2.573, 17.108], [-6.311, 0.419, 17.216], [-10.524, 1.978, 16.805], [-8.433, 0.387, 15.868], [-6.944, -2.045, 16.748], [-10.902, -0.7, 16.59], [-9.305, -3.028, 15.927], [-7.469, -4.577, 17.01], [-11.865, -3.197, 16.737], [-10.138, -5.167, 17.055], [-5.646, 3.104, 16.984], [-5.145, 1.55, 19.237], [-9.466, 2.962, 19.265], [-7.661, 0.978, 19.376], [-5.831, -1.081, 19.327], [-10.07, 0.371, 18.875], [-8.309, -1.541, 19.12], [-6.485, -3.548, 19.37], [-10.73, -2.121, 18.867], [-8.971, -4.053, 19.256], [-7.135, -6.074, 19.269], [-11.45, -4.64, 19.248], [-6.957, 3.57, 19.301], [-9.826, 4.528, 21.624], [-8.025, 2.541, 21.624], [-6.224, 0.553, 21.624], [-10.494, 1.973, 21.624], [-8.693, -0.014, 21.624], [-6.892, -2.002, 21.624], [-11.162, -0.582, 21.624], [-9.361, -2.57, 21.624], [-7.56, -4.557, 21.624], [-11.83, -3.138, 21.624], [-10.029, -5.125, 21.624], [-5.556, 3.108, 21.624], [-5.179, 1.594, 23.995], [-9.448, 3.014, 23.995], [-7.647, 1.026, 23.995], [-5.847, -0.961, 23.995], [-10.116, 0.459, 23.995], [-8.315, -1.529, 23.995], [-6.515, -3.516, 23.995], [-10.784, -2.096, 23.995], [-8.983, -4.084, 23.995], [-7.183, -6.071, 23.995], [-11.452, -4.652, 23.995], [-6.979, 3.582, 23.995]]}, "structure_relaxed_by_DFT": {"cell_angstrom": [[-6.07, 3.407, 0.0], [-2.672, -10.221, 0.0], [0.0, 0.0, 29.495]], "elements": ["Ti", "Ti", "Ti", "Si", "Si", "Si", "Si", "Si", "Si", "Ti", "Ti", "Ti", "Si", "Si", "Si", "Si", "Si", "Si", "Ti", "Ti", "Ti", "Si", "Si", "Si", "Si", "Si", "Si", "Ti", "Ti", "Ti", "Si", "Si", "Si", "Si", "Si", "Si", "Ti", "Ti", "Ti", "Si", "Si", "Si", "Si", "Si", "Si", "Ti", "Ti", "Ti", "Si", "Si", "Si", "Si", "Si", "Si", "Zn", "Zn", "Zn", "Zn", "Zn", "Zn", "Zn", "Zn", "Zn", "Zn", "Zn", "Zn", "Zn", "Zn", "Zn", "Zn", "Zn", "Zn", "Zn", "Zn", "Zn", "Zn", "Zn", "Zn", "Zn", "Zn", "Zn", "Zn", "Zn", "Zn", "Zn", "Zn", "Zn", "Zn", "Zn", "Zn", "Zn", "Zn", "Zn", "Zn", "Zn", "Zn", "Zn", "Zn", "Zn", "Zn", "Zn", "Zn"], "positions_angstrom": [[-3.101, -6.47, 5.693], [-2.21, -3.063, 5.693], [-1.319, 0.344, 5.693], [-7.696, -5.268, 5.5], [-6.806, -1.861, 5.5], [-5.915, 1.546, 5.5], [-4.594, -4.26, 5.622], [-3.703, -0.853, 5.622], [-5.485, -7.667, 5.622], [-6.545, -3.749, 7.372], [-5.654, -0.342, 7.372], [-7.436, -7.156, 7.372], [-2.084, -4.915, 7.392], [-1.193, -1.508, 7.392], [-2.975, -8.322, 7.392], [-5.048, -5.961, 7.321], [-4.157, -2.554, 7.321], [-3.267, 0.853, 7.321], [-3.123, -6.463, 9.174], [-2.233, -3.056, 9.174], [-1.342, 0.351, 9.174], [-7.534, -5.31, 9.174], [-6.643, -1.903, 9.174], [-5.752, 1.504, 9.174], [-4.599, -4.257, 9.174], [-3.708, -0.85, 9.174], [-5.489, -7.664, 9.174], [-6.511, -3.752, 10.953], [-5.622, -0.338, 10.947], [-7.408, -7.163, 10.962], [-2.093, -4.901, 10.979], [-1.193, -1.513, 10.969], [-2.986, -8.31, 10.957], [-5.018, -5.964, 10.95], [-4.126, -2.554, 10.947], [-3.246, 0.852, 10.943], [-3.099, -6.473, 12.785], [-2.211, -3.034, 12.796], [-1.304, 0.343, 12.732], [-7.559, -5.296, 12.734], [-6.582, -1.89, 12.714], [-5.775, 1.51, 12.779], [-4.585, -4.25, 12.757], [-3.712, -0.834, 12.775], [-5.47, -7.666, 12.765], [-6.57, -3.735, 14.434], [-5.658, -0.325, 14.53], [-7.356, -7.153, 14.458], [-1.933, -4.963, 14.542], [-0.982, -1.327, 14.745], [-2.901, -8.484, 14.662], [-5.109, -5.914, 14.464], [-4.28, -2.514, 14.467], [-3.158, 0.833, 14.434], [-10.011, 4.504, 16.696], [-8.134, 2.552, 17.086], [-6.331, 0.38, 17.168], [-10.541, 1.922, 16.838], [-8.45, 0.38, 15.863], [-6.945, -2.118, 16.766], [-10.914, -0.728, 16.635], [-9.32, -2.979, 16.043], [-7.485, -4.702, 16.84], [-11.862, -3.25, 16.819], [-10.146, -5.22, 17.022], [-5.67, 3.038, 16.973], [-5.189, 1.547, 19.202], [-9.507, 2.97, 19.224], [-7.688, 0.968, 19.308], [-5.875, -1.092, 19.29], [-10.116, 0.369, 18.999], [-8.333, -1.558, 19.115], [-6.525, -3.553, 19.325], [-10.754, -2.138, 18.98], [-8.978, -4.093, 19.153], [-7.168, -6.054, 19.206], [-11.476, -4.662, 19.216], [-6.98, 3.547, 19.281], [-9.844, 4.499, 21.558], [-8.043, 2.511, 21.558], [-6.242, 0.524, 21.558], [-10.512, 1.944, 21.558], [-8.711, -0.044, 21.558], [-6.911, -2.031, 21.558], [-11.18, -0.612, 21.558], [-9.379, -2.599, 21.558], [-7.579, -4.586, 21.558], [-11.848, -3.167, 21.558], [-10.047, -5.154, 21.558], [-5.574, 3.079, 21.558], [-5.197, 1.565, 23.928], [-9.466, 2.984, 23.928], [-7.666, 0.997, 23.928], [-5.865, -0.99, 23.928], [-10.134, 0.429, 23.928], [-8.334, -1.558, 23.928], [-6.533, -3.545, 23.928], [-10.802, -2.126, 23.928], [-9.002, -4.113, 23.928], [-7.201, -6.101, 23.928], [-11.47, -4.681, 23.928], [-6.998, 3.552, 23.928]]}, "work_of_adhesion_is_capped": "The calculated work to part is larger than the metal's own work of cohesion, so the work of adhesion is the latter. The work to part is the interface's, and a margin of under about 0.1 J/m² doesn't settle which would break first.", "run_times": ["search of a film's placings with PET-MAD (102 atoms): 118 s on 16 vCPUs (AMD EPYC).", "r²SCAN+rVV10 relaxation of a slab, 5 runs (48 to 102 atoms): 61 to 624 s each on 16 vCPUs (Intel Xeon)."]}